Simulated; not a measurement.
{"material": "Immm Nb₃B₄(001) on P-3m1 Ni₂In₃(01-11)", "family": "joints between two conductors", "design": {"substrate": "Ni2In3", "film": "Nb3B4", "fit": 1}, "method": "One abrupt interface between two stoichiometric slabs in vacuum, at 0 K, with the film strained to the substrate. Indices are on the axes of each space group's standard setting. Each crystal was relaxed beforehand in r²SCAN+rVV10 in VASP. The learned potential PET-MAD ranked its faces and endings, and with D3 chose the arrangement, and but for magnetic metals and some other magnets set the film's thinning and inner displacements and each slab's far face, which DFT holds as they are. r²SCAN+rVV10 in our DFT code (PAW, 480 eV, dipole correction) relaxed up to 6 Å on each side of the interface, and the same atoms of each slab alone, for up to three pairs of endings. The values are those of the pair with the highest work of separation less the cost of its two cuts, which is the potential's less what the bare slabs gain in DFT.", "check_against_measurements": {"summary": "The works were compared with published values for 30 pairs. The 6 pairs of solid elements, whose values rest on estimated surface energies, were 0.27 J/m² off (root mean square), but the 24 of a metal on a carbide, nitride or boride, mostly measured as liquid drops and then raised by 28% (the median by which the solid metals' calculated surface energies exceed their liquids' measured surface tensions), were 1.3 J/m² too high on average, and their differences hardly beat predicting none (1.15 against 1.26 J/m²). The work functions of 41 faces, nearly all of elements, were 0.31 eV off, and 0.11 eV too low on average. Works between other compounds, and the distance, are unchecked. About a fifth of the library was added after this comparison: most of its magnets, ordered alloys and semimetals, every crystal of over 24 atoms, and those with Pr, Nd or a noble gas.", "properties": {"work of separation": {"bar": "missed, with an error in a change of 1.18 J/m², against a bar of 0.45 and 1.44 for predicting no change", "least_change_taken_as_resolved": "1.45 J/m²"}, "contact potential": {"bar": "missed, with an error in a change of 0.41 eV, against a bar of 0.30 and 0.82 for predicting no change", "least_change_taken_as_resolved": "0.45 eV"}}}, "warnings": ["Nothing tests how far the two crystals would react in time, or whether this interface could be grown. Other faces, endings or oxygen contents can give very different values."], "caution": "Some of these results are doubtful; see the notes after them.", "substrate": {"formula": "Ni2In3", "space_group": "P-3m1", "lattice_lengths_A": [4.377, 4.377, 5.264], "face": "(01-11)", "cells_in_the_ending": 1, "outer_planes_before_relaxing": "In, Ni at 0.4 Å, In at 1.0 Å, Ni at 1.6 Å", "on_the_relaxed_bare_face": "each element's outermost atom lies at a depth of 0.0 Å for In and 0.4 Å for Ni", "bare_work_function_eV": 4.29}, "film": {"formula": "Nb3B4", "space_group": "Immm", "lattice_lengths_A": [3.141, 3.298, 14.069], "face": "(001)", "cells_in_the_ending": 1, "outer_planes_before_relaxing": "Nb, B at 0.7 Å, B at 1.7 Å, Nb at 2.6 Å", "on_the_relaxed_bare_face": "each element's outermost atom lies at a depth of 0.0 Å for Nb and 0.7 Å for B", "note": "The lattice lengths are the unstrained crystal's, and the bare levels the strained film's.", "bare_work_function_eV": 3.98}, "fit": "8 cells of Nb₃B₄(001) on 3 of Ni₂In₃(01-11), with [1-10] along [10-1-1], in 85.2 Å² and 172 atoms; the film is strained by +3.3% and −0.5% in the plane and −0.4% along its normal", "values": {"work_of_separation_J_per_m2": 3.06, "shortest_distance_across_A": 2.1, "contact_potential_eV": -0.31}, "standard_errors": {}, "definitions": {"work_of_separation_J_per_m2": "The energy to part the interface into two relaxed slabs, with the film still strained.", "shortest_distance_across_A": "The shortest distance between an atom of the substrate and one of the film.", "contact_potential_eV": "The film's work function less the substrate's, on the bare faces that join."}, "search": ["the learned potential PET-MAD, with D3's dispersion, relaxed 32 placings, and has a work of separation of 3.17 J/m² for this one", "Ni₂In₃ ends, before relaxing and in one cell of its face, in In, Ni at 0.4 Å, In at 1.0 Å, Ni at 1.6 Å", "Nb₃B₄ ends, before relaxing and in one cell of its face, in Nb, B at 0.7 Å, B at 1.7 Å, Nb at 2.6 Å"], "other_endings": [], "bonding": "shortest distance across 2.10 Å (B–Ni, the film's atom first); contacts within 1.17 times their covalent radii and 0.7 Å of both atoms' shortest: B–Ni 1.2 per nm² at 2.10 Å, Nb–Ni 7.0 per nm² at 2.50–2.68 Å, Nb–In 18.8 per nm² at 2.81–3.18 Å", "structure": {"cell_A": [[6.566, 6.487, 0.0], [-6.566, 6.487, 0.0], [0.0, 0.0, 38.4]], "symbols": "In Ni In Ni In In Ni In Ni In In Ni In Ni In In Ni In Ni In In Ni In Ni In In Ni In Ni In In Ni In Ni In In Ni In Ni In In Ni In Ni In In Ni In Ni In In Ni In Ni In In Ni In Ni In Nb B B Nb B B Nb Nb B B Nb B B Nb Nb B B Nb B B Nb Nb B B Nb B B Nb Nb B B Nb B B Nb Nb B B Nb B B Nb Nb B B Nb B B Nb Nb B B Nb B B Nb Nb B B Nb B B Nb Nb B B Nb B B Nb Nb B B Nb B B Nb Nb B B Nb B B Nb Nb B B Nb B B Nb Nb B B Nb B B Nb Nb B B Nb B B Nb Nb B B Nb B B Nb", "substrate_atoms": 60, "positions_from_the_learned_potential_A": [[2.19, 9.45, 6.74], [0.0, 7.95, 7.22], [2.19, 6.51, 7.37], [-4.37, 5.31, 8.17], [0.0, 10.18, 8.57], [-0.0, 7.39, 9.73], [0.0, 12.28, 10.09], [-4.38, 4.42, 10.65], [0.0, 9.56, 11.27], [2.19, 7.93, 11.62], [0.05, 11.68, 12.78], [2.19, 10.04, 13.17], [-0.01, 8.7, 13.76], [2.19, 7.33, 14.34], [-4.38, 5.64, 14.88], [2.19, 9.42, 15.91], [0.09, 7.79, 16.25], [-2.11, 6.63, 17.03], [-4.37, 6.82, 18.32], [-0.36, 9.98, 17.55], [-2.19, 9.45, 6.74], [-4.37, 7.95, 7.22], [-2.19, 6.51, 7.37], [4.38, 5.31, 8.17], [2.19, 3.69, 8.57], [-4.38, 7.39, 9.73], [2.19, 5.79, 10.09], [4.38, 4.42, 10.65], [2.19, 3.08, 11.27], [-2.19, 7.93, 11.62], [2.19, 5.19, 12.76], [-2.19, 10.05, 13.09], [-4.37, 8.56, 13.62], [-2.2, 7.27, 14.37], [4.36, 5.78, 14.61], [-2.34, 9.51, 15.63], [-4.37, 7.86, 16.13], [-0.07, 0.15, 17.03], [4.32, 5.21, 17.16], [2.19, 3.52, 17.69], [0.0, 2.96, 6.74], [4.38, 7.95, 7.22], [0.0, 0.02, 7.37], [0.0, 5.31, 8.17], [-2.19, 3.69, 8.57], [4.38, 7.39, 9.73], [-2.19, 5.79, 10.09], [0.0, 4.42, 10.65], [-2.19, 3.08, 11.27], [0.0, 1.44, 11.62], [-2.23, 5.19, 12.79], [0.01, 3.57, 13.09], [-2.17, 2.21, 13.76], [0.02, 0.78, 14.38], [0.02, 5.78, 14.61], [0.15, 3.02, 15.63], [4.3, 7.79, 16.25], [2.19, 6.72, 17.4], [0.07, 5.21, 17.16], [-1.84, 3.5, 17.53], [5.49, 6.71, 31.66], [0.56, 11.57, 30.98], [-6.0, 6.71, 30.03], [-1.08, 11.57, 29.14], [0.56, 9.95, 28.24], [3.85, 5.09, 27.28], [-1.08, 9.95, 26.56], [0.56, 11.57, 24.74], [5.49, 6.71, 24.02], [-1.07, 11.57, 23.06], [3.84, 6.71, 22.16], [-1.07, 11.57, 21.28], [-1.07, 9.95, 20.35], [3.9, 5.1, 19.58], [2.2, 3.46, 31.66], [-2.72, 8.33, 30.98], [-2.72, 9.95, 30.03], [-4.36, 8.33, 29.14], [-2.72, 6.71, 28.24], [0.56, 1.84, 27.28], [-4.36, 6.71, 26.56], [-2.72, 8.33, 24.74], [2.2, 3.47, 24.02], [-4.36, 8.34, 23.06], [0.56, 3.47, 22.16], [-4.36, 8.36, 21.26], [-4.36, 6.73, 20.37], [0.54, 1.84, 19.61], [-1.08, 9.95, 31.66], [0.56, 8.33, 30.98], [0.56, 9.95, 30.03], [-1.08, 8.33, 29.14], [0.56, 6.71, 28.24], [-2.72, 8.33, 27.28], [-1.08, 6.71, 26.56], [0.56, 8.33, 24.74], [-1.08, 9.95, 24.02], [-1.07, 8.33, 23.06], [-2.71, 9.96, 22.16], [-1.06, 8.34, 21.27], [-1.08, 6.71, 20.38], [-2.7, 8.33, 19.6], [2.2, 9.95, 31.66], [3.84, 8.33, 30.98], [-2.72, 3.47, 30.03], [2.2, 8.33, 29.14], [3.85, 6.71, 28.24], [0.56, 8.33, 27.28], [2.2, 6.71, 26.56], [3.85, 8.33, 24.74], [2.2, 9.95, 24.02], [2.2, 8.33, 23.06], [0.57, 9.94, 22.15], [2.21, 8.32, 21.25], [2.2, 6.67, 20.35], [0.58, 8.27, 19.57], [-4.36, 6.71, 31.66], [-2.72, 5.08, 30.98], [-2.72, 6.71, 30.03], [-4.36, 5.09, 29.14], [-2.72, 3.47, 28.24], [0.56, 11.57, 27.28], [2.2, 9.95, 26.56], [-2.72, 5.09, 24.74], [-4.36, 6.71, 24.02], [-4.36, 5.09, 23.06], [-6.0, 6.72, 22.16], [-4.36, 5.08, 21.27], [2.2, 9.93, 20.32], [0.57, 11.63, 19.62], [-1.08, 6.71, 31.66], [0.56, 5.08, 30.98], [0.56, 6.71, 30.03], [-1.08, 5.09, 29.14], [0.56, 3.47, 28.24], [-2.72, 5.09, 27.28], [-1.08, 3.47, 26.56], [0.56, 5.09, 24.74], [-1.08, 6.71, 24.02], [-1.08, 5.09, 23.07], [-2.72, 6.72, 22.16], [-1.09, 5.08, 21.27], [-1.09, 3.46, 20.35], [-2.73, 5.14, 19.61], [2.2, 6.71, 31.66], [3.84, 5.08, 30.98], [3.85, 6.71, 30.03], [2.2, 5.09, 29.14], [-2.72, 9.95, 28.24], [0.56, 5.09, 27.28], [2.2, 3.47, 26.56], [3.85, 5.09, 24.74], [2.2, 6.71, 24.02], [2.2, 5.08, 23.06], [0.57, 6.71, 22.16], [2.2, 5.08, 21.25], [2.2, 3.48, 20.35], [0.51, 5.1, 19.58], [-1.08, 3.46, 31.66], [0.56, 1.84, 30.98], [0.56, 3.47, 30.03], [-1.08, 1.84, 29.14], [-6.0, 6.71, 28.24], [3.85, 8.33, 27.28], [5.49, 6.71, 26.56], [0.56, 1.84, 24.74], [-1.08, 3.47, 24.02], [-1.08, 1.85, 23.06], [-2.72, 3.46, 22.15], [-1.1, 1.85, 21.27], [5.48, 6.71, 20.38], [3.83, 8.27, 19.57]], "relaxed_positions_A": [[2.19, 9.45, 6.74], [0.0, 7.95, 7.22], [2.19, 6.51, 7.37], [-4.37, 5.31, 8.17], [0.0, 10.18, 8.57], [-0.0, 7.39, 9.73], [0.0, 12.28, 10.09], [-4.38, 4.42, 10.65], [0.0, 9.56, 11.27], [2.19, 7.93, 11.62], [0.04, 11.69, 12.79], [2.19, 10.05, 13.17], [-0.01, 8.71, 13.77], [2.19, 7.39, 14.32], [-4.37, 5.66, 14.86], [2.19, 9.45, 15.99], [0.09, 7.8, 16.28], [-2.08, 6.64, 17.07], [-4.37, 6.8, 18.29], [-0.45, 9.98, 17.61], [-2.19, 9.45, 6.74], [-4.37, 7.95, 7.22], [-2.19, 6.51, 7.37], [4.38, 5.31, 8.17], [2.19, 3.69, 8.57], [-4.38, 7.39, 9.73], [2.19, 5.79, 10.09], [4.38, 4.42, 10.65], [2.19, 3.08, 11.27], [-2.19, 7.93, 11.62], [2.19, 5.2, 12.75], [-2.2, 10.06, 13.07], [-4.38, 8.56, 13.63], [-2.18, 7.28, 14.38], [4.35, 5.81, 14.6], [-2.34, 9.51, 15.62], [-4.37, 7.87, 16.14], [-0.1, 0.16, 17.08], [4.28, 5.22, 17.13], [2.2, 3.54, 17.67], [0.0, 2.96, 6.74], [4.38, 7.95, 7.22], [0.0, 0.02, 7.37], [0.0, 5.31, 8.17], [-2.19, 3.69, 8.57], [4.38, 7.39, 9.73], [-2.19, 5.79, 10.09], [0.0, 4.42, 10.65], [-2.19, 3.08, 11.27], [0.0, 1.44, 11.62], [-2.22, 5.2, 12.79], [0.01, 3.57, 13.07], [-2.18, 2.23, 13.77], [-0.0, 0.79, 14.38], [0.04, 5.81, 14.61], [0.16, 3.03, 15.62], [4.29, 7.8, 16.28], [2.19, 6.75, 17.46], [0.1, 5.22, 17.14], [-1.74, 3.5, 17.6], [5.48, 6.72, 31.71], [0.56, 11.58, 31.03], [-6.01, 6.72, 30.08], [-1.08, 11.59, 29.19], [0.56, 9.97, 28.29], [3.84, 5.1, 27.33], [-1.08, 9.97, 26.61], [0.56, 11.59, 24.79], [5.48, 6.72, 24.07], [-1.08, 11.59, 23.1], [3.84, 6.72, 22.22], [-1.07, 11.58, 21.28], [-1.09, 9.96, 20.39], [3.87, 5.1, 19.6], [2.2, 3.48, 31.71], [-2.72, 8.34, 31.03], [-2.72, 9.97, 30.08], [-4.36, 8.34, 29.19], [-2.72, 6.72, 28.29], [0.56, 1.86, 27.33], [-4.36, 6.72, 26.61], [-2.72, 8.34, 24.79], [2.2, 3.48, 24.07], [-4.36, 8.35, 23.1], [0.56, 3.48, 22.22], [-4.36, 8.37, 21.28], [-4.36, 6.76, 20.39], [0.55, 1.87, 19.63], [-1.08, 9.96, 31.71], [0.56, 8.34, 31.03], [0.56, 9.97, 30.08], [-1.08, 8.34, 29.19], [0.56, 6.72, 28.29], [-2.72, 8.34, 27.33], [-1.08, 6.72, 26.61], [0.56, 8.34, 24.79], [-1.08, 9.97, 24.07], [-1.08, 8.34, 23.1], [-2.73, 9.97, 22.22], [-1.07, 8.34, 21.27], [-1.08, 6.72, 20.38], [-2.71, 8.36, 19.63], [2.2, 9.96, 31.71], [3.84, 8.34, 31.03], [-2.72, 3.48, 30.08], [2.2, 8.34, 29.19], [3.84, 6.72, 28.29], [0.56, 8.34, 27.33], [2.2, 6.72, 26.61], [3.84, 8.34, 24.79], [2.2, 9.96, 24.07], [2.2, 8.34, 23.09], [0.57, 9.96, 22.2], [2.2, 8.33, 21.27], [2.2, 6.68, 20.39], [0.57, 8.29, 19.61], [-4.36, 6.72, 31.71], [-2.72, 5.1, 31.03], [-2.72, 6.72, 30.08], [-4.36, 5.1, 29.19], [-2.72, 3.48, 28.29], [0.56, 11.59, 27.33], [2.2, 9.97, 26.61], [-2.72, 5.1, 24.79], [-4.36, 6.73, 24.07], [-4.36, 5.1, 23.1], [-6.01, 6.73, 22.21], [-4.36, 5.1, 21.3], [2.2, 9.94, 20.34], [0.6, 11.62, 19.65], [-1.08, 6.72, 31.71], [0.56, 5.1, 31.03], [0.56, 6.72, 30.08], [-1.08, 5.1, 29.19], [0.56, 3.48, 28.29], [-2.72, 5.1, 27.33], [-1.08, 3.48, 26.61], [0.56, 5.1, 24.79], [-1.08, 6.72, 24.07], [-1.08, 5.1, 23.1], [-2.72, 6.73, 22.21], [-1.09, 5.1, 21.28], [-1.07, 3.48, 20.39], [-2.76, 5.14, 19.65], [2.2, 6.72, 31.71], [3.84, 5.1, 31.03], [3.84, 6.72, 30.08], [2.2, 5.1, 29.19], [-2.72, 9.97, 28.29], [0.56, 5.1, 27.33], [2.2, 3.48, 26.61], [3.84, 5.1, 24.79], [2.2, 6.72, 24.07], [2.2, 5.1, 23.1], [0.56, 6.72, 22.22], [2.2, 5.09, 21.28], [2.2, 3.5, 20.41], [0.54, 5.1, 19.6], [-1.08, 3.48, 31.71], [0.56, 1.85, 31.03], [0.56, 3.48, 30.08], [-1.08, 1.86, 29.19], [-6.01, 6.72, 28.29], [3.84, 8.34, 27.33], [5.48, 6.72, 26.61], [0.56, 1.86, 24.79], [-1.08, 3.48, 24.07], [-1.08, 1.86, 23.1], [-2.73, 3.48, 22.2], [-1.1, 1.86, 21.27], [5.49, 6.72, 20.38], [3.83, 8.29, 19.61]], "largest_force_eV_per_A": 0.044}, "notes_on_the_results": {"warnings": ["The joined cell has rearranged, moving an atom of Ni in Ni₂In₃ by 1.9 Å, and another search could end elsewhere."]}, "run_times": ["structure search with the learned potential PET-MAD and D3 (172 atoms): 256 s on 16 vCPUs (AMD EPYC).", "r²SCAN+rVV10 relaxation of a slab in our DFT code, 3 runs (60 to 172 atoms): 57 to 356 s each on 16 vCPUs (AMD EPYC, Intel Xeon).", "r²SCAN+rVV10 single point of a slab in our DFT code, 3 runs (60 to 172 atoms): 52 to 471 s each on 16 vCPUs (AMD EPYC, Intel Xeon)."]}